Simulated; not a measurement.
{"formula": "Y2Pd3Ag2", "space_group": "C2/m", "property": "relaxed structure and formation energy", "method": {"name": "r²SCAN", "program": "dft", "known_error": "On alloys and other crystals with few anions or none in our tests, it missed measured formation enthalpies by 0.05 eV per atom and volumes by 1.5% on average. Its competing phases and elements may have used any of our builds. Put on one zero, their energies agreed within 0.13 meV per atom in nine of ten, but about one magnetic run in fifty ended in another state."}, "notes": ["A learned potential took the relaxation's first steps, and DFT finished it. No distortion of lower symmetry was looked for, except any that an order of spins or orbitals brings, so the crystal may be unstable against one.", "The hull is built from a list of measured and predicted phases of these elements, in the same method. Most of those were relaxed by a learned potential and then loosely by DFT, which in a few left the potential's cell as it was.", "In our tests the cohesive energies of 22 transition metals missed by 0.4 eV per atom on average, and a compound carries its elements' errors in proportion.", "The states at the Fermi level are averaged over about 0.1 eV.", "A label such as Pd1 counts that element's sites, in the structure's order.", "The formation energy is relative to hcp Y (ferromagnetic in r²SCAN, unlike the real metal; the moments lower that metal by about 40 meV per Y atom), fcc Pd (ferromagnetic in r²SCAN, unlike the real metal; the moments lower that metal by about 10 meV per Pd atom) and fcc Ag.", "Our list of phases has no other structure of this formula, so none was compared."], "structure": {"cell": {"a": 9.531, "b": 4.091, "c": 6.852, "beta": 96.83}, "sites": [["Y", "4i", 0.4198, 0, 0.2494], ["Pd", "2a", 0, 0, 0], ["Pd", "4i", 0.2881, 0, 0.856], ["Ag", "4i", 0.1426, 0, 0.4233]], "relaxed_in": "r²SCAN", "before_relaxation": {"source": "a calculated one from the Alexandria database", "space_group": "C2/m", "cell": {"a": 9.561, "b": 4.196, "c": 6.838, "beta": 96.92}, "sites": [["Y", "4i", 0.4199, 0, 0.249], ["Pd", "2a", 0, 0, 0], ["Pd", "4i", 0.2869, 0, 0.8541], ["Ag", "4i", 0.1425, 0, 0.424]]}}, "values": {"formation_energy_eV_per_atom": -0.626, "energy_above_hull_meV_per_atom": 57, "cohesive_energy_eV_per_atom": 4.38, "band_gap_eV": 0.0, "states_at_fermi_level_per_eV_per_atom": 0.35, "unenhanced_sommerfeld_coefficient_mJ_per_K2_per_mol_of_atoms": 0.83, "density_g_per_cm3": 8.92, "volume_Å3_per_atom": 18.95, "magnetic_order": "none", "dimensions_of_bonding": 3, "is_polar": false, "nearest_neighbours_Å": {"Y–Pd": 2.83, "Pd–Ag": 2.93}, "neighbours": {"Y": "6 Pd (3 at 2.83, 2 at 2.88 and 1 at 2.96 Å), 5 Ag (1 at 3.02, 2 at 3.08 and 2 at 3.14 Å) and 1 Y at 3.59 Å", "Pd1": "4 Y at 2.83 Å, 6 Pd (4 at 2.96 and 2 at 3.03 Å) and 2 Ag at 3.05 Å [cuboctahedron]", "Pd2": "4 Y (1 at 2.83, 2 at 2.88 and 1 at 2.96 Å), 3 Ag (2 at 2.93 and 1 at 3.12 Å) and 5 Pd (2 at 2.96, 2 at 2.99 and 1 at 3.03 Å) [cuboctahedron]", "Ag": "4 Pd (2 at 2.93, 1 at 3.05 and 1 at 3.12 Å), 3 Ag (2 at 3.00 and 1 at 3.03 Å) and 5 Y (1 at 3.02, 2 at 3.08 and 2 at 3.14 Å) [cuboctahedron]"}, "lowest_mixture_of_other_formulas": [{"formula": "YPdAg", "space_group": "Cmcm", "share_of_atoms": 0.468, "formation_energy_eV_per_atom": -0.641, "structure_is_from": "Alexandria"}, {"formula": "Y2Pd5Ag", "space_group": "Pbam", "share_of_atoms": 0.436, "formation_energy_eV_per_atom": -0.826, "structure_is_by_analogy": true}, {"formula": "Y14Ag51", "space_group": "P-6", "share_of_atoms": 0.096, "formation_energy_eV_per_atom": -0.239, "structure_is_from": "the Materials Project"}], "energy_above_that_mixture_meV_per_atom": 57}, "notes_on_the_results": {"notes": ["No lower state came from starting with parallel or opposed spins."]}, "run_times": {"relaxation_and_ground_state": ["The learned potential PET-MAD, first guess at the structure, which DFT may not use (7 atoms): 14 s on 4 vCPUs (AMD EPYC).", "r²SCAN single point, 8 runs (7 atoms): from 12 s (72 k-points, spin-polarised) to 27 s (240 k-points, spin-polarised, light settings) on 4 vCPUs (AMD EPYC), summing to 2.0 min.", "r²SCAN single point, 5 runs: from 11 s to 18 s (both of those: 14 atoms, 120 k-points, spin-polarised, light settings) on 16 vCPUs (AMD EPYC), summing to 67 s.", "r²SCAN relaxation (7 atoms, 288 k-points, 6 steps): 12 s on 16 vCPUs (AMD EPYC).", "r²SCAN single point with band energies (7 atoms, 360 k-points, bands at 432 k-points): 11 s on 16 vCPUs (AMD EPYC).", "Together these used 33 vCPU-minutes."]}}